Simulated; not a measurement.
{"material": "amorphous SiO₂/largely crystalline HfO₂ with an oxide layer of 75% In and 25% Lu", "family": "dipole layers between amorphous silica and largely crystalline hafnia", "design": {"dopant": "In", "codopant": "Lu", "share": 25}, "added_cations_1e14_per_cm2": {"In": 5.44, "Lu": 1.81}, "method": "Learned potentials made this structure. NEP89 quenched the two films, and PET-MAD relaxed them, and then, with every mass set to 25 u, melted the middle of the stack at 5000 K, held it at 3200 K for 4.5 ps, cooled it to 1400 K in 9 ps and then to 100 K, and relaxed it. r²SCAN at 500 eV (PAW, Γ point, dipole correction) then relaxed it for up to 12 steps, towards 0.12 eV/Å. Atoms tagged 0 stayed where the potentials put them, and those tagged 2 moved as one body. The undoped stacks' and crystalline oxides' values were calculated beforehand in the DFT code, with the same PAW files. A threshold shift is the vacuum step of a blank, which is the same stack with a layer of HfO₂, less this stack's.", "check_against_measurements": "This method missed its check: for six elements, differences between mean shifts were 0.32 V off, where 0.25 was allowed and predicting no change gives 0.44. That supports a large change's direction, and not its size. The other quantities are unchecked. No measured shift was compared for In. No measured shift was compared for Lu.", "limits": "There is no silicon channel, gate metal or fixed charge, and the layer was put at the interface by hand. The potentials have no explicit long-range electrostatics. PET-MAD's energies favour large dipoles more than r²SCAN's do, so it probably exaggerates differences between layers. The slab's free faces can set its gap. The melt's height is fixed by an assumed volume for each oxide, which the added thickness mostly repeats.", "note": "This is one small glass. Its step scatters from glass to glass by 0.6 to 1.2 V, depending on the layer, so only the mean of many is a prediction. A state's shares are as the DFT code divides it among the atoms, and another division would give other shares.", "zero_of_the_shifts": "The blank only adds HfO₂ to HfO₂, which should shift nothing, yet its vacuum step lies 0.26 ± 0.05 V from that of the stack with no layer, for an unknown cause. So the zero of these shifts is unsure by about that much, and those from the blank were mostly more negative than the measured ones. This layer's mean shift is negative from the blank and positive from the stack with no layer, so the calculation doesn't show which way it moves a threshold.", "threshold_shift_of_all_cells_V": {"mean": -0.205, "standard_error": 0.072, "cells": 127, "mean_from_the_stack_with_no_layer": 0.057}, "r2SCAN": {"vacuum_step_hafnia_less_silica_eV": -0.402, "slab_gap_eV": 2.894, "highest_filled_state_shares": {"O": 0.95, "Si": 0.0, "Hf": 0.05, "In": 0.0, "Lu": 0.0}, "lowest_empty_state_shares": {"O": 0.58, "Si": 0.05, "Hf": 0.02, "In": 0.34, "Lu": 0.01}, "threshold_shift_V": -1.242, "largest_force_left_eV_per_angstrom": 0.103, "dopants": {"In": {"effective_coordination_number": 4.25, "oxygen_bond_angstrom": 2.082, "share_of_its_oxygens_on_Si": 0.4, "share_of_its_oxygens_on_Hf": 0.55}, "Lu": {"effective_coordination_number": 5.43, "oxygen_bond_angstrom": 2.206, "share_of_its_oxygens_on_Si": 0.25, "share_of_its_oxygens_on_Hf": 0.67}}, "Si_O_Si_bridges": 43, "oxygens_on_one_Si": 10, "O_O_bonds": 0}, "structure_from_the_learned_potentials": {"cell_angstrom": [10.5, 10.5, 29.0], "elements": "O Si Si O O Si Si O O Si O O Si O O O O O Si O O O O O O O O O Si O O Si O O O Si Si O O O Si O O O Si O O Si O O Si Si Si O Si O O O O Si O O Si Si Si O Si Si O O O O O O Hf O Hf Hf O O O O Hf Hf O Hf O O O O O O Hf Hf O O Hf Hf O O Hf O O Hf Hf O O O O Hf Hf O O Hf O O Hf O O O O O Hf O O Hf O Hf O Hf O O O O Hf O O O Hf O O O O Hf O In O Lu O O O O Lu O In In In In O O O O O In", "tags": "01110100000101101000111101010101000000001111011110100011100101011101100111221122212122111222121122112212222111121121112212121211122222121122112111111111111111111111", "positions_angstrom": [[0.079, 10.281, 7.616], [0.642, 2.905, 15.079], [5.583, 5.202, 13.093], [0.829, 3.502, 9.727], [1.404, 2.57, 7.412], [7.126, 3.561, 9.063], [5.028, 10.358, 6.981], [2.867, 2.865, 5.302], [10.083, 4.404, 7.636], [9.795, 4.608, 6.025], [2.537, 8.238, 8.385], [8.689, 3.346, 9.467], [1.362, 2.436, 5.791], [9.291, 10.135, 11.742], [4.391, 9.621, 11.028], [9.0, 10.304, 5.457], [7.591, 8.205, 12.077], [5.268, 10.115, 8.56], [1.043, 3.939, 8.212], [8.203, 4.44, 5.673], [8.773, 9.212, 9.433], [5.619, 6.041, 11.69], [1.984, 2.106, 14.64], [0.871, 9.104, 10.132], [4.459, 1.349, 6.677], [1.344, 9.99, 12.561], [0.972, 0.906, 5.401], [5.732, 7.683, 9.671], [0.024, 10.211, 5.979], [10.278, 5.264, 12.036], [4.045, 9.175, 6.448], [6.721, 2.788, 11.968], [6.815, 3.069, 7.456], [0.403, 8.743, 5.458], [2.076, 5.134, 7.818], [9.358, 0.05, 8.669], [3.682, 5.298, 8.039], [0.218, 3.483, 5.264], [10.279, 6.094, 5.575], [7.656, 1.917, 5.338], [5.591, 6.086, 10.06], [10.288, 7.828, 12.093], [8.007, 3.806, 12.318], [5.529, 3.634, 12.706], [0.621, 7.326, 6.198], [4.132, 5.509, 9.586], [1.069, 4.158, 16.063], [5.484, 9.285, 9.905], [6.747, 10.021, 10.654], [2.228, 7.192, 5.987], [0.207, 9.371, 11.647], [4.264, 2.882, 6.148], [7.805, 0.562, 6.202], [8.265, 0.832, 7.748], [9.994, 2.637, 10.109], [6.41, 2.78, 10.322], [6.699, 5.154, 9.284], [6.435, 10.212, 6.198], [4.238, 3.925, 7.406], [0.722, 6.526, 11.728], [4.31, 6.599, 7.286], [1.071, 6.582, 10.124], [3.308, 7.849, 6.996], [9.611, 3.855, 12.564], [1.109, 7.842, 9.075], [10.01, 1.1, 9.676], [7.058, 3.302, 5.886], [8.14, 9.269, 10.976], [2.131, 6.838, 12.528], [5.545, 3.432, 5.269], [0.199, 7.421, 7.782], [10.121, 2.6, 11.702], [10.035, 7.35, 20.036], [4.298, 5.388, 14.08], [4.181, 3.774, 22.21], [0.299, 3.777, 23.685], [5.939, 8.959, 19.577], [3.31, 7.313, 17.962], [5.597, 5.529, 21.727], [3.067, 5.524, 21.922], [2.741, 0.273, 23.733], [9.706, 6.664, 15.067], [6.845, 2.023, 23.311], [0.305, 5.488, 19.622], [8.318, 5.524, 21.922], [6.846, 9.022, 23.311], [9.618, 0.278, 20.078], [7.102, 2.136, 17.994], [4.209, 8.707, 13.645], [7.99, 7.272, 23.734], [5.55, 3.777, 23.682], [5.594, 2.027, 21.725], [3.276, 3.522, 18.269], [1.596, 9.021, 23.312], [9.65, 5.285, 17.922], [1.566, 6.218, 18.272], [1.596, 5.523, 23.313], [4.182, 7.274, 22.212], [4.45, 0.198, 20.134], [6.946, 3.843, 19.935], [1.596, 2.023, 23.31], [0.3, 0.277, 23.684], [10.172, 3.701, 14.036], [9.433, 3.774, 22.21], [9.432, 7.275, 22.211], [0.299, 7.278, 23.687], [0.345, 2.028, 21.727], [10.146, 1.735, 15.628], [1.629, 0.373, 19.95], [5.698, 9.158, 16.185], [5.77, 5.561, 19.529], [3.068, 9.023, 21.922], [4.402, 3.675, 19.983], [0.401, 5.963, 16.436], [7.991, 0.272, 23.733], [4.543, 9.109, 18.024], [8.259, 3.753, 18.42], [6.791, 5.029, 17.625], [2.74, 7.271, 23.735], [3.067, 2.026, 21.921], [9.645, 2.21, 18.192], [8.317, 9.024, 21.922], [3.118, 0.16, 18.599], [2.742, 3.773, 23.736], [5.323, 0.334, 15.083], [9.431, 0.275, 22.209], [6.944, 0.221, 19.821], [5.857, 1.964, 19.62], [7.022, 9.337, 17.592], [4.181, 0.274, 22.21], [5.549, 0.278, 23.683], [0.347, 5.528, 21.728], [8.318, 2.025, 21.921], [5.549, 7.277, 23.686], [0.37, 9.191, 19.591], [0.346, 9.027, 21.726], [6.865, 7.206, 19.594], [1.656, 3.858, 19.542], [6.846, 5.523, 23.312], [5.596, 9.027, 21.728], [4.307, 7.245, 19.93], [10.234, 9.752, 17.703], [7.992, 3.773, 23.735], [0.531, 2.104, 19.592], [9.62, 3.828, 20.111], [2.912, 8.818, 12.071], [4.191, 5.433, 18.074], [6.006, 9.957, 13.101], [6.957, 8.752, 14.671], [2.875, 10.442, 16.456], [6.766, 5.674, 14.136], [1.898, 1.874, 17.957], [8.39, 0.408, 18.228], [4.123, 3.552, 16.309], [3.807, 1.669, 15.527], [5.423, 5.196, 16.088], [0.894, 0.416, 16.434], [8.179, 7.255, 13.908], [4.405, 1.788, 18.186], [6.762, 1.345, 12.61], [2.127, 8.776, 18.709], [2.058, 7.158, 16.086], [4.755, 7.281, 16.228], [3.28, 7.1, 14.504]]}, "structure_after_r2SCAN": {"cell_angstrom": [10.5, 10.5, 29.0], "elements": "O Si Si O O Si Si O O Si O O Si O O O O O Si O O O O O O O O O Si O O Si O O O Si Si O O O Si O O O Si O O Si O O Si Si Si O Si O O O O Si O O Si Si Si O Si Si O O O O O O Hf O Hf Hf O O O O Hf Hf O Hf O O O O O O Hf Hf O O Hf Hf O O Hf O O Hf Hf O O O O Hf Hf O O Hf O O Hf O O O O O Hf O O Hf O Hf O Hf O O O O Hf O O O Hf O O O O Hf O In O Lu O O O O Lu O In In In In O O O O O In", "tags": "01110100000101101000111101010101000000001111011110100011100101011101100111221122212122111222121122112212222111121121112212121211122222121122112111111111111111111111", "positions_angstrom": [[0.079, 10.281, 7.616], [0.538, 2.833, 14.9], [5.339, 5.114, 13.001], [0.822, 3.491, 9.726], [1.404, 2.57, 7.412], [7.125, 3.56, 9.058], [5.028, 10.358, 6.981], [2.867, 2.865, 5.302], [10.083, 4.404, 7.636], [9.795, 4.608, 6.025], [2.537, 8.238, 8.385], [8.689, 3.376, 9.468], [1.362, 2.436, 5.791], [9.217, 10.114, 11.725], [4.366, 9.578, 11.041], [9.0, 10.304, 5.457], [7.558, 8.059, 11.922], [5.268, 10.115, 8.56], [1.043, 3.939, 8.212], [8.203, 4.44, 5.673], [8.761, 9.206, 9.404], [5.525, 6.041, 11.665], [1.866, 2.236, 14.245], [0.856, 9.125, 10.102], [4.459, 1.349, 6.677], [1.285, 9.981, 12.534], [0.972, 0.906, 5.401], [5.693, 7.674, 9.632], [0.024, 10.211, 5.979], [10.124, 5.277, 11.903], [4.045, 9.175, 6.448], [6.654, 2.764, 11.924], [6.815, 3.069, 7.456], [0.403, 8.743, 5.458], [2.076, 5.134, 7.818], [9.358, 0.05, 8.669], [3.682, 5.298, 8.039], [0.218, 3.483, 5.264], [10.279, 6.094, 5.575], [7.656, 1.917, 5.338], [5.562, 6.087, 10.048], [10.223, 7.835, 11.995], [7.907, 3.805, 12.322], [5.385, 3.574, 12.539], [0.621, 7.326, 6.198], [4.104, 5.499, 9.581], [0.934, 3.893, 16.13], [5.462, 9.27, 9.902], [6.722, 10.005, 10.633], [2.228, 7.192, 5.987], [0.146, 9.377, 11.618], [4.264, 2.882, 6.148], [7.805, 0.562, 6.202], [8.265, 0.832, 7.748], [9.978, 2.649, 10.127], [6.411, 2.728, 10.269], [6.674, 5.146, 9.288], [6.435, 10.212, 6.198], [4.238, 3.925, 7.406], [0.598, 6.516, 11.625], [4.31, 6.599, 7.286], [1.011, 6.573, 10.046], [3.308, 7.849, 6.996], [9.509, 3.906, 12.548], [1.097, 7.863, 9.058], [9.991, 1.11, 9.685], [7.058, 3.302, 5.886], [8.099, 9.215, 10.946], [2.018, 6.791, 12.395], [5.545, 3.432, 5.269], [0.199, 7.421, 7.782], [10.059, 2.633, 11.728], [9.4, 7.176, 19.786], [3.97, 5.222, 13.862], [3.526, 3.608, 21.968], [-0.356, 3.611, 23.442], [5.314, 8.793, 19.364], [2.748, 7.157, 17.756], [4.941, 5.363, 21.485], [2.412, 5.358, 21.68], [2.086, 0.106, 23.49], [9.376, 6.589, 14.908], [6.189, 1.857, 23.068], [-0.326, 5.315, 19.373], [7.663, 5.358, 21.68], [6.19, 8.856, 23.068], [8.989, 0.1, 19.832], [6.481, 1.973, 17.759], [4.032, 8.556, 13.64], [7.335, 7.106, 23.492], [4.895, 3.611, 23.44], [4.938, 1.861, 21.482], [2.635, 3.376, 17.961], [0.941, 8.855, 23.069], [9.134, 5.017, 17.61], [0.958, 6.106, 18.072], [0.94, 5.357, 23.07], [3.527, 7.108, 21.969], [3.807, 0.042, 19.889], [6.314, 3.648, 19.717], [0.94, 1.857, 23.068], [-0.356, 0.11, 23.441], [10.109, 3.905, 14.032], [8.777, 3.608, 21.968], [8.776, 7.109, 21.968], [-0.356, 7.112, 23.444], [-0.31, 1.862, 21.484], [9.96, 1.665, 15.202], [1.001, 0.185, 19.72], [5.198, 8.968, 15.958], [5.16, 5.382, 19.332], [2.413, 8.857, 21.68], [3.747, 3.49, 19.717], [-0.003, 5.686, 16.224], [7.336, 0.106, 23.49], [3.953, 8.962, 17.757], [7.657, 3.563, 18.2], [6.27, 4.923, 17.492], [2.085, 7.104, 23.492], [2.412, 1.859, 21.679], [9.054, 2.014, 17.889], [7.662, 8.858, 21.68], [2.503, -0.02, 18.362], [2.086, 3.607, 23.493], [4.96, 0.24, 14.934], [8.776, 0.108, 21.967], [6.296, 0.068, 19.6], [5.204, 1.812, 19.379], [6.452, 9.097, 17.421], [3.525, 0.108, 21.967], [4.894, 0.112, 23.441], [-0.309, 5.362, 21.485], [7.662, 1.859, 21.678], [4.894, 7.111, 23.443], [-0.246, 9.012, 19.356], [-0.31, 8.861, 21.484], [6.229, 7.04, 19.433], [1.011, 3.692, 19.263], [6.191, 5.357, 23.069], [4.941, 8.861, 21.485], [3.678, 7.113, 19.701], [9.591, 9.571, 17.456], [7.336, 3.607, 23.492], [-0.09, 1.926, 19.346], [8.979, 3.645, 19.858], [2.823, 8.787, 12.02], [3.593, 5.277, 17.865], [5.797, 9.999, 13.05], [6.66, 8.716, 14.549], [2.314, 10.304, 16.176], [6.438, 5.573, 14.126], [1.282, 1.654, 17.743], [7.753, 0.226, 18.024], [3.756, 3.397, 16.134], [3.407, 1.502, 15.404], [4.982, 5.031, 15.917], [0.294, 0.208, 16.264], [7.816, 7.166, 13.832], [3.777, 1.61, 17.902], [6.699, 1.333, 12.588], [1.499, 8.621, 18.423], [1.645, 6.886, 15.867], [4.326, 7.088, 16.056], [2.946, 6.92, 14.347]]}, "run_times": ["melt and quench of 2 cells with the learned potential PET-MAD, 64 runs (164 atoms): 2,206 to 5,253 s each on 4 vCPUs (AMD EPYC, Intel Xeon).", "r²SCAN relaxation, 128 runs (164 atoms): 121 to 874 s each on 16 vCPUs (AMD EPYC, Intel Xeon).", "HSE06 single point, 4 runs (164 atoms): 380 to 559 s each on 16 vCPUs (AMD EPYC)."]}